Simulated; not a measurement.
{"formula": "Sr2Ca2In2N", "space_group": "I4_1/amd", "property": "optical response and colour of a metal", "method": {"name": "r²SCAN", "program": "dft", "known_error": "In our tests on 21 metals, its reflectance near 633 nm missed the measured one by 4 percentage points in the median, but by 19 to 28 in copper, TiN and AuAl₂, and in an earlier test by 38 in VN."}, "notes": ["The spectrum is that of independent particles, without local fields or spin–orbit coupling. The free electrons' damping isn't calculated, but taken as 0.1 eV. The transitions between bands are smeared by 0.1 eV, and their lifetimes, which would smooth peaks and dips, are left out.", "A reflectance is a flat surface's at normal incidence, and the colour is that of its mirror reflection in daylight. They and ε are means over polarisations. The film is free-standing and has that mean ε, and the sunlight is AM1.5G. The sphere is far smaller than the wavelength, and a value for a range is a mean over photon energy. The dip is the lowest clear local minimum from 390 to 750 nm, and its place is only rough.", "The lowest plasmon is taken as the first energy at which ε₁ rises through zero with an ε₂ under 2, or under 5 if that zero is sharp. The strongest peak of energy loss can lie far higher. Over 8 eV ε₁ often grazes zero, so the plasmon can be many eV wide, and another zero could have counted. Its energy hasn't been tested against measurement."], "values": {"unscreened_plasma_energy_of_free_electrons_eV": 2.44, "least_unscreened_plasma_energy_over_polarisations_eV": 0.49, "polarisation_of_plasmon_and_onset": "across c", "lowest_plasmon_eV": 10.5, "interband_onset_eV": null, "reflectance_percent": {"450 nm": 42, "550 nm": 48, "633 nm": 54, "650 nm": 54}, "permittivity_at_633_nm": {"ε1": -0.83, "ε2": 20}, "dip_in_reflectance": {"wavelength_nm": 440, "reflectance_percent": 42}, "interband_ε2": {"0.5 eV": 8.7, "0.75 eV": 7.6, "1 eV": 7.2, "1.25 eV": 14, "1.5 eV": 17, "2 eV": 18, "3 eV": 9.4, "5 eV": 4.7}, "plasmonic_quality_−ε1/ε2_at_633_nm": 0.04, "colour_CIELAB": {"L*": 76, "a*": 1, "b*": 5, "C*": 5}, "sunlight_absorbed_by_an_opaque_piece_percent": 54, "daylight_through_a_10_nm_film_percent": 30, "width_of_hyperbolic_range_eV": 0.18, "absorption_of_a_small_sphere_in_water_um2_per_um3": {"400 to 700 nm": 21, "700 to 1350 nm": 4.6}, "mean_interband_ε2_from_800_to_2500_nm": 11}, "structure": {"origin_choice": 2, "cell": {"a": 4.977, "c": 31.028}, "sites": [["Sr", "8e", 0, 0.25, 0.7938], ["Ca", "8e", 0, 0.25, 0.1227], ["In", "8e", 0, 0.25, 0.2851], ["N", "4a", 0, 0.75, 0.125]], "relaxed_in": "r²SCAN", "starting_structure": "a calculated one from the Open Quantum Materials Database"}, "ground_state": {"method": "r²SCAN", "program": "dft", "energy_above_hull_meV_per_atom": 25, "magnetic_order": "none"}, "notes_on_the_results": {"notes": ["The free electrons' plasma energy is 2.44 eV (3.0 across c and 0.5 along c). The plasmon is given for light polarised across c, where the crystal conducts best. That polarisation's ε₁ first rises through zero at 0.81 eV, but with an ε₂ of 6.9 that is too damped to count as a plasmon. The lowest zero that is sharp, or has little loss, is the plasmon at 10.50 eV.", "Up to 8 eV, the mean ε₂ of the transitions between bands has local peaks of 22 at 1.8 eV and 3.2 at 7.5 eV. For light polarised across c, the ε₂ of the transitions between bands is already over 1 at 0.3 eV, the lowest energy that is looked at, so no onset is given. A clear window, in which it stays under 1 just above the plasmon, is looked for only where the plasmon lies under 5 eV.", "At 633 nm, depending on the polarisation, it reflects 52% across c and 58% along c, a contrast of 6 points.", "The absorption of a small sphere of it in water has no strong, clear peak between 0.5 and 5 eV, but rises to 96 μm² per μm³ by 5 eV. The sphere's plasmon needs ε₁ near −3.5 and a small ε₂.", "From 0.46 eV to 0.64 eV the crystal is hyperbolic: ε₁ is negative for one polarisation and positive for another, and in both larger in size than ε₂. The loss matters least at 0.55 eV, where ε is −17 + 11i across c and 19 + 12i along c. Its lower end is set by the positive ε₁, and just beyond it ε is 16 + 16i along c. Its upper end is set by the negative ε₁, and just beyond it ε is −8.4 + 8.5i across c."]}, "run_times": {"this_property": ["r²SCAN single point with independent-particle optics (14 atoms, 144 k-points, 217 bands, k·p interpolation between the k-points): 4.3 min on 4 vCPUs (Intel Xeon)."]}}